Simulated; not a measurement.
{"formula": "Na(H3PO4)(H2PO4)", "space_group": "P2_1/c", "property": "Bader charges", "method": {"name": "r²SCAN, with Bader's analysis of the density", "program": "our DFT code", "known_error": "In our tests on over 100 crystals, our DFT code's and VASP's mean charges of an element differed by 0.01 e in the median, and by about 0.3 e at most, in perchlorates, where our DFT code's match a calculation with all the electrons."}, "notes": ["Sites are numbered by element in the order of the structure's list, and are given only where an element's atoms differ by 0.05 e or more.", "A Bader charge is not an oxidation state: in a salt it's usually smaller, and in an alloy it also counts how the atoms share the space.", "Our own script averages the atoms' charges, and gives any maximum of the density on a bond between two like atoms of a non-metal or metalloid to those atoms.", "The remaining notes are on the crystal's structure and ground state.", "The gap in r²SCAN is typically 20 to 30% too narrow, by our tests."], "values": {"mean_charges_e": {"Na": 0.91, "H": 0.68, "P": 3.88, "O": -1.51}, "charges_of_unlike_sites_e": {"O1": -1.48, "O2": -1.55, "O3": -1.48, "O4": -1.5, "O5": -1.52, "O6": -1.49, "O7": -1.49, "O8": -1.53}, "mean_basin_volumes_Å3": {"Na": 8.8, "H": 1.3, "P": 2.9, "O": 17.7}}, "structure": {"cell": {"a": 8.479, "b": 7.79, "c": 10.399, "beta": 90.66}, "sites": [["Na", "4e", 0.2209, 0.0878, 0.1635], ["H", "4e", 0.0411, 0.598, 0.8998], ["H", "4e", 0.1697, 0.7073, 0.1904], ["H", "4e", 0.1915, 0.0377, 0.8595], ["H", "4e", 0.4366, 0.1546, 0.5206], ["H", "4e", 0.4745, 0.6683, 0.6655], ["P", "4e", 0.0392, 0.2413, 0.43], ["P", "4e", 0.4143, 0.5068, 0.1921], ["O", "4e", 0.0034, 0.2138, 0.5758], ["O", "4e", 0.106, 0.0859, 0.3658], ["O", "4e", 0.1136, 0.696, 0.6422], ["O", "4e", 0.1505, 0.1014, 0.9403], ["O", "4e", 0.259, 0.5561, 0.2533], ["O", "4e", 0.3842, 0.1576, 0.6074], ["O", "4e", 0.463, 0.547, 0.7008], ["O", "4e", 0.4864, 0.65, 0.1145]], "relaxed_in": "r²SCAN", "starting_structure": "a measured one, of the deuterated compound, from the Crystallography Open Database"}, "ground_state": {"method": "r²SCAN", "program": "our DFT code", "energy_above_hull_meV_per_atom": 0, "magnetic_order": "none"}, "notes_on_the_results": {"notes": ["The basins leave out 6% of the cell, where the density is under 0.001 electrons per bohr³."]}, "run_times": {"this_property": ["Our DFT code, r²SCAN single point with Bader charges (64 atoms, 72 k-points): 44 s on 16 vCPUs (AMD EPYC)."]}}